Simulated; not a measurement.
{"formula": "Cd0.932Ge0.068Se", "space_group": "P6_3mc", "property": "random alloy", "of": {"alloy": "Cd1-xGexSe", "x": 0.068}, "method": {"name": "r²SCAN+rVV10 on a special quasirandom cell of 88 atoms, at 0 K and without the entropy of mixing; the gap is HSE06's without spin–orbit coupling, self-consistent on one k-point, plus what a dense mesh adds in the end members, and with degenerate band edges averaged", "program": "The DFT code, and icet 4.0 for the arrangement", "known_error": "In our tests on 14 alloys of tetrahedral semiconductors, the gap (with spin–orbit coupling, where that was calculated) was on average 0.2 eV narrower than the measured one (mostly at low temperature)."}, "notes": ["The gap with spin–orbit coupling is HSE06's, less the 0.11 eV that the coupling takes from the end members' gaps in r²SCAN+rVV10, in proportion.", "In our tests two codes' mixing energies differed by up to 1.3 meV per atom, which here would be 0.04 eV in the interaction parameter.", "The cell holds only 3 Ge atoms, so it is a rough stand-in for a random alloy.", "The distances are means over each shared site's 4 nearest atoms.", "The formation energy is relative to hcp Cd, diamond Ge and trigonal Se.", "Our list of phases has no other structure of this formula, so none was compared.", "Coordinates of k are in the reciprocal axes of the conventional cell."], "caution": "Some of these results are doubtful; see the notes after them.", "structure": {"cell": {"a": 4.338, "c": 6.994}, "sites": [[{"Cd": 0.932, "Ge": 0.068}, "2b", "1/3", "2/3", 0], ["Se", "2b", "1/3", "2/3", 0.3779]], "relaxed_in": "r²SCAN+rVV10", "starting_structure": "one between the relaxed CdSe and GeSe, both begun in the structure of CdSe, which is a measured one from the Crystallography Open Database"}, "values": {"band_gap_eV": 1.13, "band_gap_with_spin_orbit_eV": 1.02, "gap_type": null, "bowing_at_this_x_eV": null, "end_members_gaps_in_this_structure_eV": {"CdSe": 1.58}, "mixing_energy_meV_per_atom": 15.0, "interaction_parameter_eV_per_shared_site": 0.472, "formation_energy_eV_per_atom": -0.662, "density_g_per_cm3": 5.5, "volume_Å3_per_atom": 28.49, "volume_above_vegards_law_percent": 0.2, "mean_nearest_neighbour_distances_Å": {"Cd–Se": 2.64, "Ge–Se": 2.7}}, "ground_state": {"method": "r²SCAN+rVV10", "program": "dft", "energy_above_hull_meV_per_atom": 31}, "notes_on_the_results": {"notes": ["The valence top has only 7% of its weight near k = (0.09, 0.09, 0), unlike an end member's, so the gap counts as neither direct nor indirect. It may be narrower in a larger cell.", "The bowing has no value, since the end members' structures differ too much. Taken as they stand, the gaps would give 12.11 eV.", "That figure is of the gap from near k = (0.09, 0.09, 0) to Γ, which is 1.81 eV in CdSe and 3.14 in GeSe.", "In the form that it relaxes to, GeSe has a gap of 1.12 eV.", "GeSe keeps this space group, but differs much from CdSe in its atoms' places or its cell's shape, and the mixing energy and Vegard's law are taken from that form.", "By a learned potential, GeSe would distort in this structure and gain 96 meV per atom. Its energy and volume leave that out, while the alloy's cell was free to distort, so the mixing energy may be too low, and the departure from Vegard's law may be the distortion's.", "Among measured and predicted phases the hull is of CdSe (P6_3mc) and GeSe (R-3m), and lies 16 meV per atom below those end members.", "The structure is the supercell's average, in CdSe's symmetry, and the atoms lie up to 0.58 Å from its sites. A learned potential took the relaxation's first steps, and DFT finished it.", "The GeSe on the hull lies 29 meV per atom below a measured form, which is in space group Pnma (COD 1528768)."]}, "run_times": {"this_property": ["r²SCAN+rVV10 single point, 7 runs (4 atoms): from 6 s (486 k-points) to 17 s (176 k-points) on 4 vCPUs (AMD EPYC), summing to 71 s.", "r²SCAN+rVV10 relaxation, 4 runs (4 atoms): from 6 s (108 k-points, 5 steps) to 15 s (245 k-points, 11 steps) on 4 vCPUs (AMD EPYC), summing to 39 s.", "r²SCAN+rVV10 relaxation (88 atoms, 2×2×2 k-mesh, 7 steps): 5.2 min on 16 vCPUs (AMD EPYC).", "r²SCAN+rVV10 single point with band energies, 6 runs (4 atoms): from 7 s (108 k-points, bands at 3 k-points) to 16 s (294 k-points, bands at 118 k-points) on 4 vCPUs, summing to 65 s.", "r²SCAN+rVV10 single point with band energies (88 atoms, 1 k-point, bands at 4 k-points): 84 s on 16 vCPUs (AMD EPYC).", "The learned potential PET-MAD, first guess at the structure, which DFT may not use (4 atoms): 11 s on 4 vCPUs (AMD EPYC).", "The learned potential PET-MAD, relaxations of the shaken end members, with the choice of their supercell (88 atoms): 2.4 min on 4 vCPUs (Intel Xeon).", "HSE06 single point with band energies, 4 runs (4 atoms, bands at 5 k-points): from 21 s to 26 s (both of those: 22 k-points) on 16 vCPUs (AMD EPYC), summing to 95 s.", "icet and the learned potential PET-MAD, search for a special quasirandom structure, and its relaxation to start DFT from (88 atoms): 48 s on 4 vCPUs (Intel Xeon).", "r²SCAN+rVV10+SOC single point with band energies, 2 runs (4 atoms, 22 k-points, bands at 5 k-points): 14 to 20 s each on 4 vCPUs (AMD EPYC).", "HSE06 single point with unfolded bands (88 atoms, 1 k-point, bands at 2 k-points): 60 min on 32 vCPUs (AMD EPYC).", "Together these used 35 vCPU-hours.", "Its runs, timed or not, include those on its pure end members."]}}